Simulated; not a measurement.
{"formula": "CaTiO3", "space_group": "Pm-3m", "property": "core-level binding energy in X-ray photoemission", "of": {"line": "Ti 2p3/2"}, "method": {"name": "HSE06 without the valence electrons' spin–orbit coupling, with a core electron taken out of one atom in a supercell of 80 atoms, and the valence electrons relaxed (ΔSCF)", "program": "dft", "known_error": "In our tests without moments, this calculation in HSE06 missed 25 measured lines of B to Ti by 0.45 eV on average, mostly on the low side."}, "notes": ["The hole leaves the supercell charged. The DFT code adds 0.38 eV for its periodic images, with the electrons' permittivity of 5.6 that it gives in r²SCAN.", "Counted from the valence band's top, an energy tells as much of that top as of the atom's charge, and a spectrum that is counted from the Fermi level would lie higher.", "The energies are the calculation's own, with no measured line to set their scale. In the supercell, the DFT code's search for a lower state of the electrons was off. Satellites, vibrations and surfaces are left out.", "The remaining notes are on the crystal's structure and ground state.", "The gap in r²SCAN is typically 20 to 30% too narrow, by our tests."], "structure": {"cell": {"a": 3.852}, "sites": [["Ca", "1a", 0, 0, 0], ["Ti", "1b", 0.5, 0.5, 0.5], ["O", "3c", 0, 0.5, 0.5]], "relaxed_in": "r²SCAN", "starting_structure": "a calculated one from the Materials Project"}, "values": {"binding_energy_from_the_valence_band_top_eV": 455.42, "counted_from": "the valence band's top"}, "ground_state": {"method": "r²SCAN", "program": "dft", "energy_above_hull_meV_per_atom": 66, "magnetic_order": "none"}, "notes_on_the_results": {"notes": ["The same calculation in plain r²SCAN gives 458.19 eV. Part of that difference is the core's own, and alike in all of the element's crystals.", "The remaining notes are on the crystal's structure and ground state.", "The crystal lies 66 meV per atom above another structure of this formula, a measured one (COD 1567488) in space group Pnma."]}, "run_times": {"this_property": ["HSE06 single point (5 atoms, 128 k-points): 5 s on 16 vCPUs (AMD EPYC).", "r²SCAN DFPT permittivity and Born charges with their ground state (5 atoms, 500 k-points, 500-point k-mesh for the density and further k-points of its own for the field's response): 9 s on 4 vCPUs (AMD EPYC).", "pydefect, image-charge correction: 3 s on 4 vCPUs (Intel Xeon).", "HSE06 ΔSCF core-level binding energy from a ground state and a spin-polarised core-hole run (80 atoms, 2×2×2 k-mesh): 15 min on 16 vCPUs (AMD EPYC).", "r²SCAN single point (5 atoms, 128 k-points): 2 s on 4 vCPUs (AMD EPYC).", "r²SCAN ΔSCF core-level binding energy from a ground state and a spin-polarised core-hole run (80 atoms, 2×2×2 k-mesh): 28 s on 16 vCPUs (AMD EPYC).", "Together these used 4.1 vCPU-hours."]}}